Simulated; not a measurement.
{"formula": "KGa2PaBr8", "space_group": "P2/m", "property": "relaxed structure and formation energy", "method": {"name": "r²SCAN+rVV10", "program": "dft", "known_error": "On compounds of Pa to Cm in our tests, with or without rVV10, it missed over 50 measured formation enthalpies by 0.07 to 0.08 eV per atom and 147 volumes by 2.2% on average. Its competing phases and elements may have used any of our builds. Put on one zero, their energies agreed within 0.13 meV per atom in nine of ten, but about one magnetic run in fifty ended in another state."}, "notes": ["The values with spin–orbit coupling rest on a further run, with no atom moved. All the others leave it out. With Pa to Cm we haven't tested the coupling's effect on the formation energy against measurement, and it can differ much between functionals and between programs.", "The hull is built from a list of measured and predicted phases of these elements, in the same method. Most of those were relaxed by a learned potential and then loosely by DFT, which in a few left the potential's cell as it was.", "In our tests the cohesive energies of Th to Cm missed by up to 1 eV per atom.", "A label such as Br1 counts that element's sites, in the structure's order.", "Our list of phases has no other structure of this formula, so none was compared.", "Few compounds of Pa have been made, so a missing competing phase is likelier than usual.", "Protactinium has no stable isotope, so this crystal is radioactive.", "Where empty 5f levels set the gap, that in r²SCAN+rVV10 can be far narrower than a hybrid functional's, and we haven't tested it against measurement.", "With spin–orbit coupling a gap in r²SCAN+rVV10 is usually too narrow, so it needn't be nearer the real one than the gap without."], "values": {"formation_energy_eV_per_atom": -1.258, "energy_above_hull_meV_per_atom": 120, "cohesive_energy_eV_per_atom": 3.4, "band_gap_eV": 0.74, "gap_is_direct": true, "least_direct_gap_eV": 0.74, "density_g_per_cm3": 3.94, "volume_Å3_per_atom": 36.79, "magnetic_order": "none", "formation_energy_with_spin_orbit_eV_per_atom": -1.263, "band_gap_with_spin_orbit_eV": 0.6, "least_direct_gap_with_spin_orbit_eV": 0.61, "dimensions_of_bonding": 2, "is_polar": false, "nearest_neighbours_Å": {"Pa–Br": 2.68, "Ga–Br": 2.74, "K–Br": 3.17}, "neighbours": {"K": "6 Br (2 at 3.17 and 4 at 3.26 Å) [KBr₆ octahedron, angles 73 to 107°]", "Ga": "4 Br (2 at 2.74 and 2 at 3.22 Å, the nearest two 85° apart) [GaBr₄, with angles of 85, 93, 103 and 158°; 2 more Br at 3.45 Å]", "Pa": "6 Br (2 at 2.68 and 4 at 2.73 Å) [PaBr₆ octahedron]", "Br1": "2 Ga at 2.74 Å (95° apart) and 1 K at 3.17 Å", "Br2": "1 Pa at 2.68 Å", "Br3": "1 Pa at 2.73 Å, 1 Ga at 3.22 Å and 1 K at 3.26 Å"}, "lowest_mixture_of_other_formulas": [{"formula": "KGaBr4", "space_group": "R3c", "share_of_atoms": 0.5, "formation_energy_eV_per_atom": -1.351, "structure_is_from": "the Materials Project"}, {"formula": "PaBr4", "space_group": "I4_1/a", "share_of_atoms": 0.417, "formation_energy_eV_per_atom": -1.688, "structure_is_by_analogy": true}, {"formula": "Ga", "share_of_atoms": 0.083}], "energy_above_that_mixture_meV_per_atom": 120}, "structure": {"cell": {"a": 6.871, "b": 9.08, "c": 7.078, "beta": 91.12}, "sites": [["K", "1a", 0, 0, 0], ["Ga", "2l", 0.5, 0.2213, 0.5], ["Pa", "1b", 0, 0.5, 0], ["Br", "2m", 0.2594, 0, 0.3761], ["Br", "2n", 0.2051, 0.5, 0.3265], ["Br", "4o", 0.2438, 0.2882, 0.8657]], "relaxed_in": "r²SCAN+rVV10", "before_relaxation": {"source": "a calculated one from the Alexandria database", "space_group": "P2/m", "cell": {"a": 7.148, "b": 9.435, "c": 7.454, "beta": 90.72}, "sites": [["K", "1a", 0, 0, 0], ["Ga", "2l", 0.5, 0.2155, 0.5], ["Pa", "1b", 0, 0.5, 0], ["Br", "2m", 0.2825, 0, 0.3514], ["Br", "2n", 0.2092, 0.5, 0.3037], ["Br", "4o", 0.227, 0.2944, 0.8597]]}}, "notes_on_the_results": {"notes": ["DFT reaches this structure both by itself and after a learned potential has taken the relaxation's first steps. No distortion of lower symmetry was looked for, except any that an order of spins or orbitals brings, so the crystal may be unstable against one.", "Through its 4 Br, Ga shares an edge with 1 Ga, and corners with 2 Pa. Through its 6 Br, Pa shares corners with 4 Ga. That count leaves out K.", "The strongest bonds, judged by their lengths, form layers, and the shortest contact between those is Ga–Br at 3.22 Å.", "The formation energy is relative to bcc K, α-Ga, tetragonal Pa and solid Br₂.", "The PaBr₄ in the mixture lies 4 meV per atom below a measured form, which is in space group I4_1/amd (COD 1527192).", "No moments survive from a start with parallel spins.", "The band gap is direct, at the zone-boundary point k = (0.5, 0, 0). The conduction bands are as low at the zone-boundary point k = (0.5, 0, −0.5), to within 0.01 eV. Here k is in the reciprocal axes of the conventional cell.", "Spin–orbit coupling changes the gap by at most a third, and on average narrows the direct gaps by under a third of the least one, so the bands are taken not to be inverted by it."]}, "run_times": {"relaxation_and_ground_state": ["The learned potential PET-MAD, first guess at the structure, which DFT may not use (12 atoms): 15 s on 4 vCPUs (AMD EPYC).", "r²SCAN+rVV10 single point, 3 runs (12 atoms): from 14 s (36 k-points) to 25 s (24 k-points, spin-polarised) on 4 vCPUs (Intel Xeon), summing to 63 s.", "r²SCAN+rVV10 single point, 2 runs (12 atoms, 96 k-points): 8 to 12 s each on 16 vCPUs (Intel Xeon).", "r²SCAN+rVV10 relaxation, 5 runs (12 atoms): from 6 s (96 k-points, 2 steps) to 29 s (48 k-points, 12 steps) on 16 vCPUs, summing to 75 s.", "r²SCAN+rVV10 single point with band energies, 2 runs (12 atoms, 60 k-points): 11 s (bands at 24 k-points) and 17 s (bands at 108 k-points) on 16 vCPUs (Intel Xeon).", "r²SCAN+rVV10+SOC single point with band energies, 2 runs (12 atoms, 36 k-points): 15 s (with a search for the band edges over many further k-points) and 26 s (bands at 13 k-points) on 16 vCPUs (Intel Xeon).", "Together these used 49 vCPU-minutes."]}}